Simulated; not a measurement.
{"formula": "Sb2AsS2", "space_group": "C2/m", "property": "point defect", "of": {"defect": "As vacancy"}, "method": {"name": "r²SCAN+rVV10 supercell at one k-point, searched from several starting structures in PBEsol, corrected for its size, and set against HSE06's band edges", "program": "VASP 6.6.1, with our DFT code for the band edges and the permittivity, and pydefect 0.10.1 for the correction", "known_error": "This sort of defect wasn't checked systematically, but donors' levels deeper than 0.1 eV were 0.4 eV from measured ones on average, and anion vacancies' 0.6 eV; formation energies were 0.5 eV off for Schottky and Frenkel pairs, nearly all in halides, and a like calculation of neutral oxygen vacancies was 0.8 eV off."}, "notes": ["Charges from +3 to −1 were calculated, in a supercell of 50 atoms whose images lie 10.9 Å apart. There, at one mean-value k-point, away from Γ, VASP relaxed 14 defect structures with PBEsol, and then, with r²SCAN+rVV10, the best at each charge that the defect held. A relaxation stops, often at its first step in the second functional, once it is predicted to gain under 4 meV more in the first or 8 meV in the second, and that gain is counted. One that runs out of steps may have up to 50 meV left. The size correction (after Kumagai and Oba) uses a static permittivity of 15 to over 200 by axis."], "caution": "The crystal's structure or ground state is in some doubt; see the notes after the results.", "structure": {"cell": {"a": 10.886, "b": 3.95, "c": 12.747, "beta": 116.44}, "sites": [["Sb", "4i", 0.0499, 0, 0.3301], ["Sb", "4i", 0.1909, 0, 0.1011], ["As", "4i", 0.3949, 0, 0.5117], ["S", "4i", 0.2037, 0, 0.7369], ["S", "4i", 0.3996, 0, 0.0747]], "relaxed_in": "r²SCAN+rVV10", "starting_structure": "a measured one from the Crystallography Open Database"}, "values": {"host_band_gap_eV": 0.64, "stable_charges": [1, -1], "transition_levels": [{"charges": "+1/-1", "above_valence_band_eV": 0.52, "below_conduction_band_eV": 0.12}], "formation_energy_with_fermi_level_at_valence_band_top_eV": {"+1": 0.99, "-1": 2.03}, "formation_energy_with_fermi_level_in_mid_gap_eV": 1.31, "growth_for_these_energies": {"favours_the_defect": "most", "chemical_potentials_from_elements_at_0_K_eV": {"As": -0.06}, "in_equilibrium_with": ["elemental Sb", "solid Sb₂S₃ from the Materials Project"]}, "opposite_growth": {"chemical_potentials_from_elements_at_0_K_eV": {"As": 0.0}, "in_equilibrium_with": ["elemental As"], "adds_to_formation_energy_eV": 0.06}}, "ground_state": {"method": "r²SCAN+rVV10", "program": "our DFT code", "energy_above_hull_meV_per_atom": 0, "magnetic_order": "none"}, "notes_on_the_results": {"notes": ["Aligned by the mean electrostatic potential, HSE06's valence-band top lies 0.13 eV below r²SCAN+rVV10's, and its conduction-band bottom 0.18 eV above r²SCAN+rVV10's, whose gap is 0.33 eV with the supercell's settings. These values leave out spin–orbit coupling, which narrows the ground state's gap by 0.03 eV. Unless it is said below, a deep level stays put while those edges move, so its depth changes by that edge's shift.", "The level (+1/−1) takes more than one electron at once (negative U), and there the charge 0 lies 0.12 eV higher by a hydrogen-like estimate.", "At a charge of +1, its nearest As (at first 2.43 Å away) moves about 0.1 Å inwards, and its 2 nearest Sb (at first 2.69 Å away) move by up to 0.6 Å outwards and 0.7 Å inwards. At a charge of −1, its nearest As (at first 2.43 Å away) moves about 0.1 Å inwards, and its 2 nearest Sb (at first 2.69 Å away) move about 0.1 Å inwards.", "The remaining notes are on the crystal's structure and ground state.", "In r²SCAN+rVV10, a gap as narrow as this crystal's is often half the real one, or less."]}, "run_times": {"this_property": ["Our DFT code, r²SCAN single point, 2 runs (10 atoms): 4 s (36 k-points) and 11 s (180 k-points) on 4 vCPUs (AMD EPYC).", "Our DFT code, r²SCAN single point with band energies (10 atoms, 120 k-points, bands at 169 k-points): 8 s on 16 vCPUs (AMD EPYC).", "Our DFT code, r²SCAN single point with band energies, 4 runs (10 atoms): from 10 s (120 k-points, bands at 10 k-points) to 22 s (108 k-points, bands at 4 k-points) on 4 vCPUs, summing to 54 s.", "Our DFT code, HSE06 single point with band energies (10 atoms, 100 k-points, bands at 3 k-points): 41 min on 16 vCPUs (AMD EPYC).", "Our DFT code, r²SCAN DFPT Γ-point phonons, permittivity and Born charges with their ground state (10 atoms, 180 k-points, 288-point k-mesh for the field's response in a reduced basis): 28 min on 16 vCPUs (AMD EPYC).", "Our DFT code, r²SCAN DFPT Γ-point phonons with their ground state (10 atoms, 735 k-points): 35 min on 16 vCPUs (AMD EPYC).", "pydefect, finite-size charge corrections, 13 runs: 2 to 3 s each on 4 vCPUs (Intel Xeon), summing to 32 s.", "Its runs, timed or not, include those on the perfect crystal, and any on an element, but not those behind its hull of competing phases."]}}